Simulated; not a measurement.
{"formula": "KN3", "space_group": "I4/mcm", "property": "dielectric response", "method": {"name": "r²SCAN perturbation theory, at 0 K", "program": "dft", "known_error": "In our tests against measurements, in r²SCAN, electronic permittivities of main-group and closed-shell compounds were typically 4% too high (65 crystals), and static ones under 20 were 4% off (85, mostly measured at room temperature)."}, "notes": ["The indices and the reflectance, at normal incidence, hold well below the gap and above the vibrations, and the polarisability is by Clausius and Mossotti's relation. A single permittivity is a mean over directions, and the single index and the reflectance follow from the mean electronic permittivity. The principal indices are listed lowest first, and the birefringence is their spread.", "Tensors have x along a and y in the plane of a and b, and a Born tensor is that of the atom at its site's listed position, with a row for each direction of the field. An element's sites are numbered in the structure's order.", "The listed frequencies are harmonic, at Γ and transverse, with each degenerate set given once. Stability away from Γ wasn't calculated.", "The remaining notes are on the crystal's structure and ground state.", "r²SCAN makes azides too stable beside N₂. So an azide can seem stable though the real one would release energy by giving off N₂.", "The gap in r²SCAN is typically 20 to 30% too narrow, by our tests."], "structure": {"cell": {"a": 6.101, "c": 7.018}, "sites": [["K", "4a", 0, 0, 0.25], ["N", "4d", 0, 0.5, 0], ["N", "8h", 0.1363, 0.6363, 0]], "relaxed_in": "r²SCAN", "starting_structure": "a measured one from the Crystallography Open Database"}, "values": {"static_permittivity": 5.23, "electronic_permittivity": 2.48, "ionic_permittivity": 2.75, "refractive_index": 1.57, "principal_refractive_indices": [1.423, 1.645, 1.645], "birefringence": 0.222, "reflectance_below_the_gap": 0.05, "electronic_polarisability_Å3_per_formula_unit": 5.15, "static_permittivity_tensor": [[5.62, 0, 0], [0, 5.62, 0], [0, 0, 4.46]], "electronic_permittivity_tensor": [[2.71, 0, 0], [0, 2.71, 0], [0, 0, 2.03]], "born_charges_e": [{"site": "K", "mean": 1.2, "tensor": [[1.22, 0, 0], [0, 1.22, 0], [0, 0, 1.15]]}, {"site": "N1", "mean": 1.2, "tensor": [[1.85, 1.88, 0], [1.88, 1.85, 0], [0, 0, -0.09]]}, {"site": "N2", "mean": -1.2, "tensor": [[-1.54, -0.93, 0], [-0.93, -1.54, 0], [0, 0, -0.53]]}], "infrared_active_frequencies_cm-1": [139, 142, 171, 661, 669, 2109], "permittivity_that_each_adds": [1.46, 0.8, 0.37, 0.01, 0.01, 0.1], "other_optical_frequencies_cm-1": [103, 107, 147, 155, 169, 215, 668, 1367, 1369], "highest_polar_longitudinal_frequency_cm-1": 2168}, "measured": ["The measured static permittivity is 5.6 ± 0.5, along c, by a capacitance bridge, on a single crystal (Garrett and Kemmey, Technical Report ARLCD-TR-80023, 1980).", "A static permittivity can change greatly with temperature where a phonon is soft.", "Measured: electronic permittivity 2.3.", "Measured: highest zone-centre phonon 2030 cm⁻¹ (powder, IR spectroscopy).", "Measured: highest zone-centre phonon 2002 cm⁻¹ (infrared).", "Measured: size of the birefringence 0.14 (at 589 nm, approximate value).", "Measured: static permittivity 6.9."], "ground_state": {"method": "r²SCAN", "program": "dft", "energy_above_hull_meV_per_atom": 0, "magnetic_order": "none"}, "notes_on_the_results": {"notes": ["Of the 2.75 that the ions add to the mean permittivity, 1.46 comes from the vibration at 139 cm⁻¹ (kinetic energy 63% N and 37% K), 0.80 from that at 142 cm⁻¹ (52% K and 48% N) and 0.37 from that at 171 cm⁻¹ (85% N and 15% K). The polar vibrations' mean frequency, weighted by what each adds and taken over inverse squares, is 146 cm⁻¹.", "The lowest optical vibration's kinetic energy is 100% N, and the highest one's 100% N.", "The structure's symmetry forbids piezoelectricity."]}, "run_times": {"this_property": ["r²SCAN DFPT Γ-point phonons, permittivity and Born charges with their ground state (8 atoms, 4×4×4 k-mesh, further k-points of its own for the field's response): 38 s on 4 vCPUs (Intel Xeon)."]}}